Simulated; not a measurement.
{"fragment": "SiH2CH3", "formula": "SiCH5", "covered_by": "W*, 23 in the cell, or 18.5 a nm²", "face": "tetragonal WSi₂(112)", "about": "Part of a network of reactions for the thermal atomic layer deposition of WSi2 on itself. The slab was cut from the crystal at rev-vdW-DF2's lattice (a = 3.226, c = 7.858 Å), and is 8.4 Å thick, with its lowest 57% of atoms held and Si outermost. In rev-vdW-DF2 it had the lowest surface energy of 19 endings of 9 low-index faces that aren't polar, each in its smallest cell, at chemical potentials midway between those of the film's equilibria with its two neighbouring solids. In rev-vdW-DF2's tests of this slab with Cl, CO and an adatom, a finer k-mesh than the energies' moved an energy of adsorption by up to 0.005 eV (0.3%), a wider cell (where the site was the same) by 0.04 eV (2.4%), and more held layers by 0.09 eV (5.5%), where the percentages are of those energies' mean size. Its outer atoms shift off their symmetric places, in patterns that lie within 0.02 eV a cell of one another. The film is taken to be this form of the crystal, though it may grow in another, or be amorphous.", "method": "Plane-wave PAW DFT in our DFT code. rev-vdW-DF2 made the structures and vibrations, from starts that learned potentials proposed, and r²SCAN+rVV10, optB88-vdW and RPBE are single points on those structures. optB88-vdW is close kin to rev-vdW-DF2, so their agreement shows little. RPBE has no dispersion, so it binds large fragments too weakly, to the slab and to each other. A star marks what is adsorbed. Energies are electronic, with no zero-point energy unless they say so. PET-MAD ran with D3 dispersion. The slab is W24Si60, with its lowest 48 atoms held, in a cell of 1.24 nm² by 27.5 Å, with a dipole correction. Its k-mesh is 2×2 shifted for structures and 3×3 for energies, which are extrapolated from a Gaussian smearing of 0.2 eV. Each energy had a search for lower electronic states. rev-vdW-DF2's also tested for a magnet, and the other methods have spin only where it found one. In a bond or a structure the slab's atoms are marked (s) and the layer's (l), and z is from the slab's highest atom under the layer alone. Atoms count as bonded within 1.22 times the sum of their covalent radii plus 0.1 Å, and hollows of different stacking aren't told apart. Wavenumbers are with the slab held still, so by the reduced mass the stretch of a bond to one of its atoms is too low, by up to about half where that atom is much the lighter. The layer is held still too, so the stretch of a heavy atom's bond to one of its light atoms can be several times too low. The layer serves as the surface. Its atoms stay near their places in the lowest arrangement found in which all touch the slab, and none of the slab's moves by over about 1.8 Å. Each energy is taken against that layer alone. Whatever the equation names is added to the whole layer. Whether such a layer would form, or last at a process's temperature, isn't tested here.", "the_layer_alone_in_rev-vdW-DF2": {"copies_by_their_bonds": {"W to 1 Si": 8, "W to 5 Si and 2 W": 5, "W to 2 Si": 4, "W to 3 Si and 1 W": 3, "W to 2 Si and 1 W": 2, "W to 5 Si and 1 W": 1}, "contacts_of_bonding_length_between_copies": {"W–W": 73}}, "known_errors": ["Against 9 binding energies of H, O and small molecules on Ru, Rh and Ir, derived from measurements, the mean absolute error was 0.33 eV (29% of the mean size) in rev-vdW-DF2, 0.49 (43%) in r²SCAN+rVV10, 0.33 (29%) in optB88-vdW and 0.29 (25%) in RPBE. In rev-vdW-DF2, all of them were too strong. RPBE's error is mostly that of NH₃ and two alkanes, which it binds too weakly or not at all. In rev-vdW-DF2, 7 differences between them of over 0.2 eV (0.61 on average) were 25% off, and 100% had the right sign. So rev-vdW-DF2 missed our pass mark (0.2 eV and 25%, with differences under 50% off and 85% right in sign). Trends between faces are barely tested. No measured case had a halogen, a precursor or a large ligand, or was on Mo or a compound.", "That check is of clean faces. Among spectators only two values were checked, water's binding among O on Ru and CO's barrier to burning among O on Rh (with 0.44 of a layer, against the measured 0.5), and the mean absolute error was 0.18 eV (20% of the mean size) in rev-vdW-DF2, 0.33 (37%) in r²SCAN+rVV10, 0.18 (21%) in optB88-vdW and 0.27 (30%) in RPBE. These are too few for a pass.", "A lower arrangement may exist. A fragment that is no step's reactant has seldom had such a start.", "Of 161 random states and tops on covered faces, a search twice as long from another seed found one lower by over 0.1 eV for 29 (18%), by 1.12 eV at most, and only a higher one for 25. It found one for 1 of the 2 that had none.", "In 14 random cases with no spin in the narrower cells, VASP's r²SCAN+rVV10 gave the saddles' heights over their two ends within 0.008 eV of this program's on average (1.0% of their mean size), and 0.04 eV at worst."], "search": "The learned potential PET-MAD relaxed 40 starts, and then 16 changes to the lowest. Another learned potential relaxed the lowest again, with more starts. DFT relaxed 5 of the proposed structures.", "reaction": "CH4(g) + SiH4(g) → SiH2CH3* + 1.5 H2(g)", "its_energy_eV": {"covered": {"rev-vdW-DF2": -2.77, "r²SCAN+rVV10": -3.18, "optB88-vdW": -2.62, "RPBE": -2.11, "range": "1.07 eV, 40% of their mean size (0.56 eV without RPBE)", "signs": "agree"}}, "in_rev-vdW-DF2": {"bonded": "Si to 4 W; H to 1 W (×2)", "bonds_to_the_slab_Å": {"Si5–W(l)": [2.53, 2.61, 2.64, 2.71], "H6–W(l)": [1.83], "H7–W(l)": [1.78]}, "own_bonds_Å": {"C1–H2": 1.1, "C1–H3": 1.1, "C1–H4": 1.1, "C1–Si5": 1.89, "Si5–H6": 1.77, "Si5–H7": 1.89}, "bader_charge_e": -0.58, "bader_charges_e": {"C1": -0.69, "H2": 0.02, "H3": 0.03, "H4": 0.02, "Si5": 1.02, "H6": -0.51, "H7": -0.46}, "work_function_eV": {"the_layer_alone": 4.53, "with_it": 4.39}, "wavenumbers_cm-1": "90 110 139 191 218 269 481 502 668 685 746 773 840 1222 1392 1399 1591 1748 2938 3020 3028", "structure_Å": "C1 0.00 0.00 5.56; H2 0.86 0.63 5.81; H3 -0.01 -0.88 6.21; H4 -0.92 0.58 5.72; Si5 0.07 -0.52 3.74; H6 1.36 -1.72 3.92; H7 -1.28 -1.76 4.20; W(l) -0.78 0.00 1.22; W(l) 1.59 -1.71 2.10; W(l) 1.28 1.22 2.22; W(l) -1.70 -2.04 2.49"}, "notes": ["So that value says nothing of the layer's effect, and isn't given."], "doubts": ["Some of these results are doubtful; see the notes after them."], "notes_on_the_results": {"doubts": ["In rev-vdW-DF2 1 of 5 starts of SiH2CH3* didn't stay as they were. The lowest of those became SiCH3* + 2 H*, 0.48 eV below the given state, which may be short-lived.", "The layer itself may not last. In rev-vdW-DF2 a structure of it in which a copy rose out of contact with the slab lay 0.14 eV lower, and was set aside."]}, "run_times": ["a search for a fragment's layers with the learned potential PET-MAD (112 atoms): 5,081 s on 16 vCPUs (AMD EPYC).", "anneals by molecular dynamics, and relaxations with a learned potential, and not DFT (107 atoms): 39 s on one shared H100.", "relaxations with a learned potential, and not DFT, 2 runs (107 to 114 atoms): 2 to 13 s each on one shared H100.", "rev-vdW-DF2 relaxation of a slab in our DFT code, 9 runs (107 to 114 atoms): 163 to 632 s each on 16 vCPUs (AMD EPYC, Intel Xeon).", "rev-vdW-DF2 single point on a slab in our DFT code, with a search for lower electronic states, 5 runs (107 to 114 atoms): 27 to 554 s each on 16 vCPUs (AMD EPYC, Intel Xeon).", "a search for a fragment's poses with the learned potential PET-MAD (114 atoms): 612 s on 16 vCPUs (Intel Xeon).", "r²SCAN+rVV10 single point on a slab in our DFT code, with a search for lower electronic states, 2 runs (107 to 114 atoms): 181 to 396 s each on 16 vCPUs (AMD EPYC, Intel Xeon).", "optB88-vdW single point on a slab in our DFT code, with a search for lower electronic states, 2 runs (107 to 114 atoms): 53 to 71 s each on 16 vCPUs (AMD EPYC).", "RPBE single point on a slab in our DFT code, with a search for lower electronic states, 2 runs (107 to 114 atoms): 47 to 116 s each on 16 vCPUs (AMD EPYC, Intel Xeon).", "rev-vdW-DF2 force constants of an adsorbate by finite differences in our DFT code, 2 runs (114 atoms): 278 to 554 s each on 16 vCPUs (AMD EPYC, Intel Xeon)."]}